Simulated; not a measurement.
{"molecule": "Ti(NEtMe)2", "what": "How bis(ethylmethylamido)titanium ionises, takes up an electron and breaks into ions, in the gas", "formula": "C6H16N2Ti", "ligands": {"NEtMe": "ethylmethylamido"}, "about": "Each species is calculated as one molecule in vacuum, in its lowest form found. Molecules are chosen to fill series, and some have never been made.", "series": ["The ions of M(NEtMe)2, in the gas", "The ions of TiX2, in the gas", "The ions of Ti(NEtMe)ₙ, in the gas", "Ions by the loss of NEtMe from M(NEtMe)2, in the gas", "Ions by the loss of X from TiX2, in the gas", "Ions by the loss of NEtMe from Ti(NEtMe)ₙ, in the gas"], "method": {"program": "PySCF 2.15.1, with density fitting. Our own code converges most of its orbitals, by direct minimisation, moves the atoms, and does some of its sums in a faster order.", "structures": "Relaxed in ωB97X-D3(BJ) and def2-TZVP (def2-SVP on C and H past 12 atoms), with core potentials beyond Kr, and with diffuse s and p functions for an anion. Differences of its forces gave the harmonic vibrations. Hirshfeld's charges and spins rest on spherical, spin-restricted Hartree–Fock atoms in their ground configurations, with fractional fillings.", "search": "A neutral's shapes, conformers and spins were searched with the learned potential OrbMol-v2, and then with DFT. Each ion was relaxed in its likely spins, first in def2-SVP, from the neutral's structure, from forms that the potential proposed and, with up to 8 atoms, from stretched and bent ones. It's the lowest form that any start reached, even if its bonds changed. Other isomers weren't searched for, and may lie lower.", "energies": "Differences of single points on those structures, with all electrons and scalar relativity (X2C), in x2c-TZVPPall with diffuse s, p and d functions (on H, x2c-TZVPall with a diffuse s). Each electronic state is the lowest found in ωB97X-D3(BJ), and the other methods start from it. Open shells are unrestricted, and so is a singlet where that was found to lower it. The main method is ωB97M-V, whose VV10 term is added after convergence, and B2GP-PLYP is a double hybrid. Each species has the spin that is lowest in ωB97M-V, unless all three other functionals put another lower. PBE0, and r²SCAN more so, tend to spread a hole or an extra electron too widely, which makes such ions too stable. An anion counts only if it holds its electron, in ωB97M-V and at its own structure, since the energy of one that doesn't depends on the basis.", "shared_terms": "Every method's value includes the same spin–orbit shift, from two-component X2C with Boettger's screening, in a split-valence basis, with 30% exact and 70% non-collinear Slater exchange, whose spin part is scaled where a transition metal's spin would otherwise change. In tests that scaling itself lowered a state by up to 0.14 eV (2% of an ionisation energy), and which states had it isn't recorded. The shift can also miss much of a degenerate level's lowering, which matters most in small radicals of heavy metals. Adiabatic values and thresholds are for 0 K, with the same unscaled zero-point energies. Vertical ones have none. An affinity is positive where the anion lies below the neutral.", "neutrals_whose_search_was_refined_in_PBE0-D3(BJ)_in_dft": ["Ti(NEtMe)2", "NEtMe"]}, "checks_against_measurements": ["On 24 measured vertical ionisation energies of transition metals' compounds (d⁰ and d¹⁰ halides and oxides, metallocenes and two carbonyls), ωB97M-V is off by a mean of 0.22 eV (2.3%), which passes the limit of 5% that was set beforehand, as do its trends. It had no case like this one, so this counts as unchecked.", "On 23 measured adiabatic ionisation energies of transition metals' compounds (small oxides, carbonyls, Cp compounds and three monofluorides), ωB97M-V is off by a mean of 0.22 eV (2.9%), which passes the limit of 5% that was set beforehand, as do its trends. It had no case like this one, so this counts as unchecked.", "On 36 measured adiabatic electron affinities of transition metals' compounds (mostly oxides and carbonyls, with only two halides), ωB97M-V is off by a mean of 0.20 eV (9.8%), which passes the limit of 12% that was set beforehand, as do its trends. It had no case like this one, so this counts as unchecked.", "On 14 measured vertical detachment energies (two thirds of them of metal halides' closed-shell anions), ωB97M-V is off by a mean of 0.13 eV (2.7%), but that is too few to judge. It gave no value for 1 more. Its mean signed error is -2.0%, and its largest is 0.22 eV. Its differences between related molecules are 17% off, and 5 of the 5 that are clearly not zero have the right sign. The other methods' mean errors are PBE0-D3(BJ) 11.1% on 14, r²SCAN-D4 15.0% on 14, B2GP-PLYP-D3(BJ) 5.4% on 14, CCSD(T) 1.2% on 14.", "On 16 measured thresholds of dissociative ionisation (of halomethanes, three hydrides and three carbonyls), ωB97M-V is off by a mean of 0.25 eV (2.1%), which passes the limit of 3% that was set beforehand, as do its trends. It had no case like this one, so this counts as unchecked.", "Vertical affinities and the other thresholds have no check of their own."], "check_of_the_search": "120 of these molecules, of up to 25 atoms, were drawn at random and calculated again from other starts, with twice the search. Of 63 main-group ones, 59 kept their ionisation energies and adiabatic affinity within 0.05 eV (about 0.5% of an ionisation energy), and in 1 a value changed by over 0.2 eV or only one search found the ion. Of 57 with a transition metal, 54 kept their ionisation energies and adiabatic affinity within 0.05 eV (about 0.5% of an ionisation energy), and in none a value changed by over 0.2 eV or only one search found the ion.", "check_in_a_second_code": "Psi4 1.11 repeated ωB97M-V's single points for 56 small molecules drawn at random, from its own first guess and with no search for the electronic state. Of 99 adiabatic ionisation energies and affinities, 88 agree within 0.02 eV (about 0.2% of an ionisation energy, or 1% of an affinity), and 9 differ by over 0.1 eV. In 8 of those Psi4's total energies are the higher, as they would be if it stopped in a higher state. The median difference is 0.3 meV. ", "doubts": ["Some of these results are doubtful; see the notes after them."], "ionisation": {"vertical_ionisation_energy": {"eV": {"ωB97M-V": 5.72, "PBE0-D3(BJ)": 5.72, "r²SCAN-D4": 5.75, "B2GP-PLYP-D3(BJ)": 5.64}, "agreement": "They agree on its sign, and span 0.11 eV (2% of ωB97M-V's).", "of_which_eV": {"spin–orbit": 0.0}}, "adiabatic_ionisation_energy": {"the_ion_is": "rearranged", "eV": {"ωB97M-V": 5.22, "PBE0-D3(BJ)": 5.24, "r²SCAN-D4": 5.26, "B2GP-PLYP-D3(BJ)": 5.17}, "agreement": "They agree on its sign, and span 0.09 eV (2% of ωB97M-V's).", "of_which_eV": {"zero-point": 0.04, "spin–orbit": 0.0}}, "the_ion's_relaxation_from_the_neutral's_structure_in_ωB97M-V_eV": -0.54, "the_orbital_that_is_emptied_in_ωB97M-V": {"percent_on": {"Ti 3d": 51, "Ti 4s": 42}, "rms_radius_Å": 1.7, "without_that_electron_it_is_a": "doublet"}, "notes": ["Ti(NEtMe)2⁺ has 2 new Ti–C contacts at a bonding distance (2.55 Å).", "A spectrum is unlikely to show the adiabatic value, since that form is so unlike the neutral, and a barrier may lie between them.", "In the search's def2-SVP, the lowest form with the neutral's bonds is a doublet 0.4 eV higher, which may not be a minimum."]}, "attachment": {"vertical_electron_affinity": {"eV": {"ωB97M-V": 0.24, "PBE0-D3(BJ)": 0.15, "r²SCAN-D4": 0.13, "B2GP-PLYP-D3(BJ)": 0.05}, "agreement": "They leave its sign open, as one is within 0.05 eV of zero, and span 0.19 eV (79% of ωB97M-V's).", "of_which_eV": {"spin–orbit": 0.0}}, "adiabatic_electron_affinity": {"eV": {"ωB97M-V": 0.37, "PBE0-D3(BJ)": 0.21, "r²SCAN-D4": 0.17, "B2GP-PLYP-D3(BJ)": 0.14}, "agreement": "They agree on its sign, and span 0.23 eV (62% of ωB97M-V's).", "of_which_eV": {"zero-point": 0.05, "spin–orbit": 0.0}}, "anion's_vertical_detachment_energy": {"eV": {"ωB97M-V": 0.38, "PBE0-D3(BJ)": 0.26, "r²SCAN-D4": 0.23, "B2GP-PLYP-D3(BJ)": 0.18}, "agreement": "They agree on its sign, and span 0.20 eV (53% of ωB97M-V's).", "of_which_eV": {"spin–orbit": 0.0}}, "the_ion's_relaxation_from_the_neutral's_structure_in_ωB97M-V_eV": -0.08, "the_extra_electron's_orbital_in_the_relaxed_anion_in_ωB97M-V": {"percent_on": {"Ti 4s": 52, "Ti 3d": 23, "beyond the free atoms' filled and partly filled shells": 20}, "rms_radius_Å": 2.8, "without_that_electron_it_is_a": "triplet"}}, "breaking": {"a_threshold_is": "The least energy that an electron has to bring, for two parts at rest in their lowest forms. An ion can appear later than that, since no barrier or rate of breaking is calculated, and attachment happens only at the molecule's resonances, which aren't calculated either. A negative threshold means that the step gives out energy. To break a bond into neutrals or an ion pair, an electron usually has to excite the molecule first, which can take several eV more than the energy given. Only the breaks that are listed were calculated, and another, such as one within a ligand or the loss of H2 or HX, may need less.", "breaks": [{"parts": [{"species": "Ti(NEtMe)", "name": "(ethylmethylamido)titanium", "spins": {"Ti(NEtMe)": "quartet", "Ti(NEtMe)⁺": "triplet", "Ti(NEtMe)⁻": "triplet"}, "in_ωB97M-V_eV": {"adiabatic ionisation energy, to Ti(NEtMe)⁺ (rearranged)": 5.55, "adiabatic electron affinity": 0.76}, "notes": ["Ti(NEtMe)⁺ has 1 new Ti–C contact at a bonding distance (2.37 Å).", "In the search's def2-SVP, the lowest form with the neutral's bonds is a quintet 1.7 eV higher, which may not be a minimum."]}, {"species": "NEtMe", "name": "ethylmethylaminyl radical", "spins": {"NEtMe": "doublet", "NEtMe⁺": "singlet", "NEtMe⁻": "singlet"}, "in_ωB97M-V_eV": {"adiabatic ionisation energy, to NEtMe⁺ (rearranged)": 5.19, "adiabatic electron affinity": 0.57}, "notes": ["NEtMe⁺ has 1 stretched or broken C–H bond (1.97 Å) and 1 new N–H contact at a bonding distance (1.02 Å).", "In the search's def2-SVP, the lowest form with the neutral's bonds is a triplet 3.6 eV higher, which may not be a minimum."]}], "thresholds": [{"bond dissociation energy at 0 K": "Ti(NEtMe)2 → Ti(NEtMe) + NEtMe", "eV": {"ωB97M-V": 3.48, "PBE0-D3(BJ)": 3.45, "r²SCAN-D4": 3.49, "B2GP-PLYP-D3(BJ)": 3.65}, "agreement": "They agree on its sign, and span 0.20 eV (6% of ωB97M-V's).", "of_which_eV": {"zero-point": -0.11, "spin–orbit": 0.0}}, {"dissociative ionisation": "e⁻ + Ti(NEtMe)2 → Ti(NEtMe)⁺ (rearranged) + NEtMe + 2 e⁻", "eV": {"ωB97M-V": 9.04, "PBE0-D3(BJ)": 9.09, "r²SCAN-D4": 9.17, "B2GP-PLYP-D3(BJ)": 9.24}, "agreement": "They agree on its sign, and span 0.20 eV (2% of ωB97M-V's).", "of_which_eV": {"zero-point": -0.07, "spin–orbit": 0.0}, "dissociation_energy_of_Ti(NEtMe)2⁺_into_these_in_ωB97M-V_eV": 3.82}, {"dissociative ionisation": "e⁻ + Ti(NEtMe)2 → Ti(NEtMe) + NEtMe⁺ (rearranged) + 2 e⁻", "eV": {"ωB97M-V": 8.68, "PBE0-D3(BJ)": 8.73, "r²SCAN-D4": 8.86, "B2GP-PLYP-D3(BJ)": 8.82}, "agreement": "They agree on its sign, and span 0.18 eV (2% of ωB97M-V's).", "of_which_eV": {"zero-point": 0.02, "spin–orbit": 0.0}, "dissociation_energy_of_Ti(NEtMe)2⁺_into_these_in_ωB97M-V_eV": 3.46}, {"dissociative attachment": "e⁻ + Ti(NEtMe)2 → Ti(NEtMe)⁻ + NEtMe", "eV": {"ωB97M-V": 2.73, "PBE0-D3(BJ)": 2.9, "r²SCAN-D4": 3.03, "B2GP-PLYP-D3(BJ)": 2.98}, "agreement": "They agree on its sign, and span 0.30 eV (11% of ωB97M-V's).", "of_which_eV": {"zero-point": -0.14, "spin–orbit": 0.0}, "dissociation_energy_of_Ti(NEtMe)2⁻_into_these_in_ωB97M-V_eV": 3.09}, {"dissociative attachment": "e⁻ + Ti(NEtMe)2 → Ti(NEtMe) + NEtMe⁻", "eV": {"ωB97M-V": 2.92, "PBE0-D3(BJ)": 2.96, "r²SCAN-D4": 2.99, "B2GP-PLYP-D3(BJ)": 3.08}, "agreement": "They agree on its sign, and span 0.16 eV (5% of ωB97M-V's).", "of_which_eV": {"zero-point": -0.19, "spin–orbit": 0.0}, "dissociation_energy_of_Ti(NEtMe)2⁻_into_these_in_ωB97M-V_eV": 3.29}, {"ion pair": "e⁻ + Ti(NEtMe)2 → Ti(NEtMe)⁻ + NEtMe⁺ (rearranged) + e⁻", "eV": {"ωB97M-V": 7.92, "PBE0-D3(BJ)": 8.18, "r²SCAN-D4": 8.4, "B2GP-PLYP-D3(BJ)": 8.15}, "agreement": "They agree on its sign, and span 0.48 eV (6% of ωB97M-V's).", "of_which_eV": {"zero-point": -0.01, "spin–orbit": 0.0}}]}], "notes": ["In ωB97M-V the lowest dissociative ionisation here is e⁻ + Ti(NEtMe)2 → Ti(NEtMe) + NEtMe⁺ (rearranged) + 2 e⁻, at 8.68 eV. It's the lowest in the other methods too.", "In ωB97M-V the lowest dissociative attachment here is e⁻ + Ti(NEtMe)2 → Ti(NEtMe)⁻ + NEtMe, at 2.73 eV. Another is lower in r²SCAN-D4."]}, "structures": [{"species": "Ti(NEtMe)2", "spin": "triplet", "⟨S²⟩_in_ωB97M-V": 2.01, "spins_relaxed": ["singlet", "triplet"], "electronic_energies_of_other_low_spins_over_this_one_eV": {"singlet": {"ωB97M-V": 0.27, "PBE0-D3(BJ)": 0.34, "r²SCAN-D4": 0.32, "B2GP-PLYP-D3(BJ)": 0.39, "note": "This is a mixture of spins (⟨S²⟩ is 0.93 in ωB97M-V), so the pure singlet's gap may differ much. It's probably about twice as large."}}, "in_ωB97X-D3(BJ)": {"parts": [{"part": "Ti", "count": 1, "Hirshfeld_charge_e": 0.32, "Hirshfeld_spin": 1.88}, {"part": "NEtMe", "count": 2, "distances_Å": {"Ti–N": 1.91}, "Hirshfeld_charge_e": -0.16, "Hirshfeld_spin": 0.07}], "angles_degrees": {"N–Ti–N": [132]}, "zero_point_energy_eV": 5.995, "atoms_Å": "Ti 0.000 0.000 0.000; C -1.399 1.582 3.092; C -0.216 1.567 2.122; N 0.358 0.257 1.858; C 1.027 -0.352 2.981; H -1.092 1.245 4.094; H -2.197 0.908 2.740; H -1.816 2.597 3.194; H 0.561 2.280 2.468; H -0.572 1.995 1.149; H 1.810 0.313 3.401; H 0.337 -0.610 3.807; H 1.517 -1.283 2.661; C 1.716 -2.963 0.181; C 1.162 -2.662 -1.205; N 0.454 -1.404 -1.221; C -0.094 -1.063 -2.520; H 0.901 -3.015 0.922; H 2.255 -3.923 0.196; H 2.414 -2.171 0.499; H 1.992 -2.647 -1.941; H 0.489 -3.487 -1.523; H -0.622 -0.085 -2.478; H 0.685 -0.962 -3.302; H -0.839 -1.802 -2.879"}}, {"species": "Ti(NEtMe)2⁺", "spin": "doublet", "⟨S²⟩_in_ωB97M-V": 0.76, "spins_relaxed": ["doublet", "quartet"], "starts_relaxed": {"by the learned potential": 32, "by DFT": 3}, "in_ωB97X-D3(BJ)": {"parts": [{"part": "Ti", "count": 1, "Hirshfeld_charge_e": 0.59, "Hirshfeld_spin": 1.0}, {"part": "NEtMe", "count": 2, "distances_Å": {"Ti–N": 1.85}, "Hirshfeld_charge_e": 0.2, "Hirshfeld_spin": 0.0}], "angles_degrees": {"N–Ti–N": [127]}, "zero_point_energy_eV": 6.038, "atoms_Å": "Ti 0.000 0.000 0.000; C -2.386 -0.855 -0.255; C -1.792 -1.859 0.742; N -0.401 -1.504 1.001; C 0.318 -2.357 1.929; H -2.403 0.183 0.149; H -3.436 -1.077 -0.488; H -1.870 -0.883 -1.242; H -1.866 -2.878 0.323; H -2.382 -1.839 1.676; H 0.354 -3.397 1.563; H 1.352 -1.999 2.049; H -0.163 -2.354 2.922; C 0.021 2.041 -1.522; C 1.456 2.033 -0.981; N 1.614 0.901 -0.074; C 2.923 0.743 0.533; H -0.155 2.879 -2.211; H -0.211 1.133 -2.123; H -0.735 2.180 -0.716; H 1.655 2.985 -0.458; H 2.165 1.961 -1.825; H 2.931 -0.136 1.194; H 3.189 1.628 1.135; H 3.701 0.600 -0.237"}}, {"species": "Ti(NEtMe)2⁻", "spin": "doublet", "⟨S²⟩_in_ωB97M-V": 0.9, "spins_relaxed": ["doublet", "quartet"], "electronic_energies_of_other_low_spins_over_this_one_eV": {"quartet": {"ωB97M-V": 0.32, "PBE0-D3(BJ)": 0.16, "r²SCAN-D4": 0.15, "B2GP-PLYP-D3(BJ)": 0.22}}, "starts_relaxed": {"by the learned potential": 56, "by DFT": 6}, "in_ωB97X-D3(BJ)": {"parts": [{"part": "Ti", "count": 1, "Hirshfeld_charge_e": -0.15, "Hirshfeld_spin": 1.08}, {"part": "NEtMe", "count": 2, "distances_Å": {"Ti–N": 1.963}, "Hirshfeld_charge_e": -0.42, "Hirshfeld_spin": -0.04}], "angles_degrees": {"N–Ti–N": [133]}, "zero_point_energy_eV": 5.947, "atoms_Å": "Ti 0.000 0.000 0.000; C -0.156 3.314 0.978; C 1.250 2.848 0.621; N 1.288 1.459 0.257; C 2.631 1.017 -0.050; H -0.846 3.143 0.136; H -0.168 4.388 1.229; H -0.539 2.749 1.843; H 1.642 3.484 -0.209; H 1.926 3.049 1.485; H 2.634 -0.051 -0.339; H 3.322 1.115 0.817; H 3.083 1.578 -0.900; C -3.801 1.496 -0.359; C -2.956 0.784 0.708; N -1.952 -0.106 0.184; C -2.495 -1.346 -0.332; H -4.541 2.174 0.103; H -4.351 0.776 -0.987; H -3.149 2.087 -1.023; H -2.459 1.551 1.325; H -3.641 0.236 1.396; H -3.167 -1.212 -1.206; H -3.064 -1.910 0.442; H -1.677 -2.010 -0.669"}}], "notes_on_the_results": {"doubts": ["In ωB97M-V, Ti(NEtMe)2⁻ is a mixture of spins (⟨S²⟩ is 0.90, against 0.75 for a pure doublet), and no energy is corrected for that.", "The doublet of Ti(NEtMe) lies too close to its quartet to be sure of its spin.", "In ωB97M-V, Ti(NEtMe)2⁻ at the neutral's structure is a mixture of spins (⟨S²⟩ is 0.95, against 0.75 for a pure doublet), and no energy is corrected for that."]}, "run_times": ["ωB97X-D3(BJ) relaxations of a neutral species, with its vibrations, and its single points in four functionals and with spin–orbit coupling, and its ions at that structure, its Hartree–Fock orbitals and its dipole in small fields, in PySCF (25 atoms): 3,339 s on 8 vCPUs (Intel Xeon).", "search over the ions' shapes, conformers and spins, with the learned potential OrbMol-v2, 3 runs (12 to 25 atoms): 68 to 217 s each on 4 vCPUs (AMD EPYC).", "ωB97X-D3(BJ) relaxations of a cation, with its vibrations, and its single points in four functionals and with spin–orbit coupling, in PySCF (25 atoms): 2,202 s on 8 vCPUs (Intel Xeon).", "ωB97X-D3(BJ) relaxations of an anion, with its vibrations, and its single points in four functionals and with spin–orbit coupling, in PySCF (25 atoms): 6,179 s on 8 vCPUs (AMD EPYC).", "search over shapes, conformers and spins, with the learned potential OrbMol-v2 (13 atoms): 47 s on 4 vCPUs (AMD EPYC).", "ωB97X-D3(BJ) relaxations of a neutral species, with its vibrations, and its single points in four functionals and with spin–orbit coupling, and its ions at that structure, its Hartree–Fock orbitals and its dipole in small fields, in PySCF, 2 runs (12 to 13 atoms): 809 to 2,623 s each on 4 vCPUs (AMD EPYC).", "ωB97X-D3(BJ) relaxations of a cation, with its vibrations, and its single points in four functionals and with spin–orbit coupling, in PySCF, 2 runs (12 to 13 atoms): 528 to 1,059 s each on 4 vCPUs (AMD EPYC).", "ωB97X-D3(BJ) relaxations of an anion, with its vibrations, and its single points in four functionals and with spin–orbit coupling, in PySCF, 2 runs (12 to 13 atoms): 595 to 1,819 s each on 4 vCPUs (AMD EPYC)."]}